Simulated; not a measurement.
{"formula": "Ca4N4Se", "space_group": "Pnma", "property": "orbital make-up of the electronic states", "method": {"name": "r²SCAN, with Löwdin's projections of the states", "program": "our DFT code", "known_error": "In our tests on 61 crystals, our DFT code and VASP agreed within 0.05 eV on a centre and 1 point on a share nine times in ten, but another choice of orbitals often changes a share by 10 to 60% of itself, and typically moves a centre by 0.1 eV, or by 0.3 for an early metal's d and 0.7 for a metal's p."}, "notes": ["Our DFT code projects the states on free atoms' orbitals, made orthogonal by Löwdin's method, and our own script averages over energy, so counts and shares are approximate.", "A shell's centre is the mean energy of the middle 80% of its filled states, over all its element's atoms, and its marks are the means around their 10% and 90% points. Its count includes its share of the bonds, so a formally empty shell has one too.", "What a shell has below the lowest energy that is counted, as in the 2s bands of N, O and F, is left out, so its count can be short.", "Energies are from the Fermi level, and states are counted down to −12 eV. A shell may have gaps between its marks, so its centre is a mean and needn't be a level. Weight in a distant band can pull a mark far out, and the centre too.", "Densities of states are of both spins, and are converged to about 5%, except beside narrow peaks and in dips. Those at the Fermi level are averaged over about 0.1 eV, so beside a steep edge they take in its tail.", "The rest of the states lies in shells that aren't named, such as most elements' outer s, or in no orbital, as between the atoms. Most metals' empty p shells aren't projected on, so their neighbours' counts and shares take in part of that weight.", "The empty d shell of Ca is projected on for the shares, and not for the counts.", "The d shell of Ca is wide enough to take in part of the neighbours' states, so its weight at the Fermi level can be too high.", "These states are calculated without spin–orbit coupling, which would split Se 4p."], "values": {"filled_shells": {"N 2p": {"electrons_per_atom": 4.0, "centre_eV": -4.91, "lower_mark_eV": -7.9, "upper_mark_eV": -0.5}, "Se 4p": {"electrons_per_atom": 5.4, "centre_eV": -3.36, "lower_mark_eV": -4.1, "upper_mark_eV": -2.2}}, "states_at_the_fermi_level_per_eV_per_atom": 0.37, "mean_states_per_eV_per_atom_in_ranges_from_the_fermi_level": {"−1.5 to 0 eV": 0.38, "−0.3 to 0 eV": 0.34, "0 to 0.3 eV": 0.46, "0 to 1.5 eV": 0.16}, "shares_at_the_fermi_level_percent": {"N 2p": 74, "Ca 3d": 20, "Se 4p": 1, "the rest": 5}, "states_at_the_fermi_level_per_eV_per_atom_of_its_element": {"Ca 3d": 0.17, "N 2p": 0.61, "Se 4p": 0.043}}, "structure": {"cell": {"a": 12.824, "b": 3.632, "c": 13.36}, "sites": [["Ca", "4c", 0.0069, 0.25, 0.1158], ["Ca", "4c", 0.2425, 0.25, 0.7417], ["Ca", "4c", 0.267, 0.25, 0.4686], ["Ca", "4c", 0.4588, 0.25, 0.8675], ["N", "4c", 0.093, 0.25, 0.968], ["N", "4c", 0.1099, 0.25, 0.2509], ["N", "4c", 0.1326, 0.25, 0.8781], ["N", "4c", 0.1679, 0.25, 0.3345], ["Se", "4c", 0.3654, 0.25, 0.0882]], "relaxed_in": "r²SCAN", "starting_structure": "a calculated one from the Materials Project"}, "ground_state": {"method": "r²SCAN", "program": "our DFT code", "energy_above_hull_meV_per_atom": 57, "magnetic_order": "none"}, "notes_on_the_results": {"notes": ["Within 1.5 eV of the Fermi level the density of states, per eV and atom and averaged over about 0.1 eV, is highest (0.56) at −0.50 eV. It stays above half of that from −0.97 to +0.38 eV. Unaveraged, it is under 0.002, as in a gap or a very light band, from about +0.82 to +1.32 eV."]}, "run_times": {"this_property": ["Our DFT code, r²SCAN single point with density of states, 2 runs (36 atoms, 90 k-points, 450-point k-mesh for the density of states): 98 s each on 16 vCPUs (AMD EPYC).", "Of these, the runs added for the analysis of the shells (methods run: r²SCAN) used 26 vCPU-minutes.", "Of these, the runs added for the analysis of the Fermi level (methods run: r²SCAN) used 26 vCPU-minutes.", "A calculation may also rest on runs that weren't added for it."]}}